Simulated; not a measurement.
{"formula": "AlSb", "space_group": "F-43m", "property": "sound speeds, the Debye temperature, and rough estimates of the thermal conductivity", "method": {"name": "Christoffel's equation for sound, starting from the crystal as relaxed in revTPSS", "program": "VASP 6.6.1", "run_in": "revTPSS", "by_quantity": ["Debye temperature, longitudinal speed of sound, transverse speed of sound: revTPSS, from the elastic constants"], "in_general": "The elastic constants, from strained cells in the ground state's own method, give the speeds and the Debye temperature. Cahill's model gives the conductivity of a glass, and Slack's formula a rough one for the crystal, with no scattering calculated and the anharmonicity guessed from Poisson's ratio. In our test on 51 measured crystals, with r²SCAN's elastic constants, Slack's was typically off by a factor of 2.6, either way. The ground state's own program gives the stresses. Our own scripts fit the elastic constants to them, and apply the published formulas."}, "structure": {"cell": {"a": 6.174}, "sites": [["Al", "4a", 0, 0, 0], ["Sb", "4c", 0.25, 0.25, 0.25]], "relaxed_in": "revTPSS", "starting_structure": "a measured one from the Crystallography Open Database"}, "values": {"longitudinal_sound_speed_of_a_polycrystal_in_km/s": 4.71, "shear_sound_speed_of_a_polycrystal_in_km/s": 2.65, "Debye_mean_of_the_sound_speeds_in_km/s": 2.93, "highest_sound_speed_in_any_direction_in_km/s": 4.98, "lowest_sound_speed_in_any_direction_in_km/s": 2.21, "acoustic_impedance_of_a_polycrystal_in_MRayl": 19.8, "Debye_temperature_from_the_elastic_constants_in_K": 283, "least_lattice_thermal_conductivity_at_300_K_by_Cahill's_model_in_W/(m_K)": 0.55, "lattice_thermal_conductivity_at_300_K_by_Slack's_formula_in_W/(m_K)": 13.7}, "notes_on_the_results": {"notes": ["Sound, from the elastic constants by VASP's revTPSS: in a polycrystal 4.71 km/s lengthwise and 2.65 in shear, from a bulk modulus of 53.6 GPa, a shear modulus of 29.6 GPa and a density of 4.20 g/cm³. Its acoustic impedance is 19.8 MRayl.", "The three waves' speeds in km/s are 4.39, 3.01 and 3.01 along a. Over all directions they range from 2.21 to 4.98.", "Debye temperature: 283 K, from a mean speed of 2.93 km/s, which is over the single crystal's directions and weights the slowest waves most.", "Cahill's model gives 0.55 W/(m K) at 300 K for the conductivity that its lattice would have as a glass, which is roughly the least that it could have.", "Slack's formula gives 14 W/(m K) at 300 K, for 2 atoms in the primitive cell and a Grüneisen parameter of 1.59, which is only guessed from Poisson's ratio, 0.27. No scattering of phonons was calculated."]}, "run_times": {"this_calculation": ["The learned potential PET-OMat, finite-difference Hessian to precondition DFT's relaxation for the elastic constants, 2 runs (2 atoms): 14 to 15 s each on 4 vCPUs (Intel Xeon).", "VASP, revTPSS relaxation in a fixed cell for the elastic constants, 2 runs (2 atoms, 7×7×7 k-mesh): 2.4 min (2 steps) and 2.9 min (3 steps) on 4 vCPUs (AMD EPYC).", "Together these used 23 vCPU-minutes."]}}